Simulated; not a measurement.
{"step": "tmeda* → CH3N(CH3)CH2CHN(CH3)CH3* + H*", "abbreviations": {"tmeda": "tetramethylethylenediamine, C6H16N2"}, "face": "NiAl(110)", "about": "Part of a network of reactions for the thermal atomic layer deposition of NiAl on itself. The slab was cut from the crystal at rev-vdW-DF2's lattice (a = 2.881 Å), and is 6.2 Å thick, with its lowest 50% of atoms held and Al and Ni outermost. In rev-vdW-DF2 it had the lowest surface energy of 8 endings of 5 low-index faces that aren't polar, each in its smallest cell, at chemical potentials midway between those of the film's equilibria with its two neighbouring solids. In rev-vdW-DF2's tests of this slab with Cl, CO and an adatom, a finer k-mesh than the energies' moved an energy of adsorption by up to 0.02 eV (1.2%), a wider cell (where the site was the same) by 0.01 eV (1.1%), and more held layers by 0.04 eV (2.9%), where the percentages are of those energies' mean size.", "method": "Plane-wave PAW DFT in our DFT code. rev-vdW-DF2 made the structures and vibrations, from starts that learned potentials proposed, and r²SCAN+rVV10, optB88-vdW and RPBE are single points on those structures. optB88-vdW is close kin to rev-vdW-DF2, so their agreement shows little, and RPBE has no dispersion, so it binds large fragments too weakly. A star marks what is adsorbed. Each fragment is alone in its cell on a clean face, where a film that grows is crowded and rough. Energies are electronic, with no zero-point energy unless they say so. The slab is Al32Ni32, with its lowest 32 atoms held, in a cell of 0.94 nm² by 25 Å, with a dipole correction. Its k-mesh is 2×2 shifted for structures and 3×3 for energies, which are extrapolated from a Gaussian smearing of 0.2 eV. Each energy had a search for lower electronic states. rev-vdW-DF2's also tested for a magnet, and the other methods have spin only where it found one. Wavenumbers are with the slab held still, so by the reduced mass the stretch of a bond to one of its atoms is too low, by up to about half where that atom is much the lighter. Reactants and products are each at their lowest found, and apart, from runs that aren't among those timed here. Free molecules and solids were relaxed in rev-vdW-DF2 too, in cells and meshes of their own, and each method has one cutoff for them and the slab. Atoms count as bonded within 1.22 times the sum of their covalent radii plus 0.1 Å, and hollows of different stacking aren't told apart.", "search": "The learned potential PET-MAD began 18 scans and 40 guesses with the bonds half made, and refined the lowest, which it also tried at 24 other places. Another learned potential climbed from 32 copies of the lowest tops. DFT tried 4 of the lowest paths, and a lower one may exist. Moves between sites and conformers are taken to be faster than the step. One calculator jumped between all these structures, which is the likely cause of any warning on its trajectory's energy.", "known_errors": ["Against 15 barriers of small molecules on Ru, Rh, Ir and NiAl, derived from measurements (three are those of functionals that match molecular beams, one of them RPBE), the mean absolute error was 0.41 eV (46% of the mean size) in rev-vdW-DF2, 0.50 (55%) in r²SCAN+rVV10, 0.35 (39%) in optB88-vdW and 0.16 (18%) in RPBE. On average rev-vdW-DF2 put the 7 from the gas 0.56 eV (77%) too low, the 5 splittings on the surface 0.29 eV (31%) too low and the 3 recombinations 0.28 eV (22%) too high. In rev-vdW-DF2, 29 differences between them of over 0.2 eV (0.87 on average) were 58% off, and 86% had the right sign. So rev-vdW-DF2 missed our pass mark (0.2 eV and 25%, with differences under 50% off and 85% right in sign). RPBE met it. Trends between faces are barely tested. No measured case had a halogen, a precursor or a large ligand, or was on Mo or a silicide.", "A random 162 steps were searched again on PET-MAD alone, about three times as hard and from another seed. In rev-vdW-DF2 its top was over 0.1 eV lower (about 14% of a typical barrier) in 24, and that much higher in 11. Only 10 of the lower ones were converged saddles that lead to the products, and those were at most 0.5 eV lower.", "As a test of the program alone, VASP made r²SCAN+rVV10 single points on the same structures for 1099 steps of smaller fragments without spin. Its barriers differed from our DFT code's by a mean 0.004 eV (0.6% of their mean size), and by at most 0.03."], "outcome": "The top is a saddle that was converged on DFT's forces, with a negative curvature along its mode. DFT relaxations from its two sides gave the structures before and after it. Those could stop at 0.05 eV/Å, so either may be a shelf and no true minimum.", "top_above_the_reactants_eV": {"rev-vdW-DF2": 1.18, "r²SCAN+rVV10": 1.14, "optB88-vdW": 1.29, "RPBE": 1.33, "range": "0.19 eV, 15% of their mean size (0.15 eV without RPBE)"}, "top_above_the_free_molecule_eV": {"rev-vdW-DF2": -0.27, "r²SCAN+rVV10": -0.43, "optB88-vdW": -0.28, "RPBE": 1.48, "range": "1.91 eV, 311% of their mean size (0.16 eV without RPBE)", "signs": "differ, but only by RPBE's"}, "reaction_energy_eV": {"rev-vdW-DF2": 0.24, "r²SCAN+rVV10": 0.08, "optB88-vdW": 0.34, "RPBE": 0.49, "range": "0.41 eV, 143% of their mean size (0.26 eV without RPBE)", "signs": "agree"}, "rates": {"about": "By transition-state theory, at kT/h over the highest in free energy of the top and the two sides, with no tunnelling, diffusion or count of equivalent paths. Where two fragments meet, a constant is per site, and is to be multiplied by both coverages. The adsorbate's atoms vibrate harmonically on a rigid slab, with imaginary modes and those under 50 cm⁻¹ raised to that, which understates the entropy of what is loosely bound.", "°C": [200, 300, 400], "forward": {"rev-vdW-DF2_zero_point_change_to_the_top_eV": -0.17, "rev-vdW-DF2_prefactor_over_the_top_at_300_°C_per_s": "9.0e+12", "log10_rate_constant_per_s": {"rev-vdW-DF2": [2.1, 4.1, 5.5], "r²SCAN+rVV10": [2.6, 4.5, 5.8], "optB88-vdW": [0.9, 3.1, 4.6], "RPBE": [0.5, 2.7, 4.3], "range": [2.1, 1.8, 1.5], "range_without_RPBE": [1.7, 1.4, 1.2]}}, "backward": {"rev-vdW-DF2_zero_point_change_to_the_top_eV": -0.01, "rev-vdW-DF2_prefactor_over_the_top_at_300_°C_per_s": "2.4e+13", "log10_rate_constant_per_s": {"rev-vdW-DF2": [3.4, 5.2, 6.4], "r²SCAN+rVV10": [2.2, 4.2, 5.6], "optB88-vdW": [3.2, 5.0, 6.3], "RPBE": [4.4, 6.0, 7.1], "range": [2.2, 1.8, 1.5], "range_without_RPBE": [1.2, 1.0, 0.8]}}, "from_the_gas": {"about": "Of an ideal gas that is trapped at every collision, and then either leaves or takes this step, on 15 sites a nm².", "collisions_per_site_and_s_at_10_Pa": [7500.0, 6800.0, 6300.0], "log10_chance_per_collision": {"rev-vdW-DF2": [-2.4, -2.9, -3.2], "r²SCAN+rVV10": [-0.8, -1.5, -2.0], "optB88-vdW": [-2.3, -2.8, -3.1], "RPBE": [-21.0, -18.3, -16.3], "range": [20.2, 16.8, 14.3], "range_without_RPBE": [1.6, 1.4, 1.2]}}}, "in_rev-vdW-DF2": {"apart": {"tmeda*": "N to 1 Al (×2)", "CH3N(CH3)CH2CHN(CH3)CH3*": "N to 1 Al (×2); C to 1 Ni", "H*": "H to 1 Al and 2 Ni"}, "along_the_path": {"before": {"eV_against_the_top_on_the_structures_mesh": -0.77, "parting_C13–H15_Å": 1.1, "bonded": "N to 1 Al"}, "top": {"eV_against_the_top_on_the_structures_mesh": 0.0, "parting_C13–H15_Å": 1.5, "bonded": "N to 1 Al (×2); C to 1 Ni; H to 1 Ni"}, "after": {"eV_against_the_top_on_the_structures_mesh": -0.7, "parting_C13–H15_Å": 2.35, "bonded": "N to 1 Al (×2); C to 1 Ni; H to 1 Al and 2 Ni"}}, "at_the_top": {"bonds_to_the_slab_Å": {"N5–Al(s)": [2.38], "C13–Ni(s)": [2.17], "H15–Ni(s)": [1.54], "N16–Al(s)": [2.33]}, "own_bonds_Å": {"C1–N5": 1.48, "N5–C6": 1.48, "N5–C10": 1.49, "C10–C13": 1.53, "C13–N16": 1.49, "N16–C17": 1.47, "N16–C21": 1.47}, "bader_charge_e": -0.47, "bader_charges_e": {"C1": 0.29, "N5": -1.04, "C6": 0.29, "C10": 0.3, "C13": 0.13, "N16": -1.07, "C17": 0.29, "C21": 0.3}, "work_function_eV": {"clean": 4.89, "with_it": 3.02}, "d_band_centre_of_the_bonded_atoms_when_clean_eV": -1.53, "largest_move_of_a_slab_atom_Å": 0.23, "wavenumbers_cm-1": "971i 64 74 81 124 141 167 182 189 223 248 263 276 295 306 318 396 434 442 476 515 534 739 798 827 893 962 975 1006 1011 1034 1049 1071 1076 1120 1145 1153 1190 1218 1230 1251 1310 1357 1381 1386 1409 1410 1414 1416 1422 1430 1435 1437 1439 1445 1446 1780 2847 2879 2884 2887 2897 2919 2961 2976 2978 2980 3001 3002 3008 3012 3014", "structure_Å": "C1 0.00 0.00 3.16; H2 1.00 0.36 2.90; H3 -0.11 -0.03 4.26; H4 -0.12 -1.01 2.74; N5 -1.01 0.90 2.57; C6 -0.80 2.27 3.09; H7 0.23 2.58 2.89; H8 -1.46 2.98 2.58; H9 -0.99 2.29 4.18; C10 -2.37 0.41 2.91; H11 -2.54 0.58 3.99; H12 -2.37 -0.69 2.75; C13 -3.43 1.08 2.04; H14 -3.23 2.15 2.04; H15 -3.46 0.01 0.98; N16 -4.87 0.91 2.36; C17 -5.19 -0.38 2.99; H18 -4.78 -0.44 4.01; H19 -6.28 -0.49 3.03; H20 -4.79 -1.20 2.37; C21 -5.38 2.02 3.19; H22 -6.47 1.90 3.30; H23 -5.20 2.98 2.68; H24 -4.92 2.03 4.19; Al(s) -0.59 0.99 0.22; Ni(s) -3.07 1.03 -0.10; Al(s) -5.66 1.00 0.17"}}, "notes": ["In RPBE the reactant lies above the free molecule at this structure, so that method's rates here mean little.", "No barrier was sought between the gas and its adsorbed state."], "run_times": ["a search for a fragment's poses with the learned potential PET-MAD (88 atoms): 429 s on 16 vCPUs (AMD EPYC).", "a search for a step's saddles with the learned potential PET-MAD (88 atoms): 676 s on 16 vCPUs (AMD EPYC).", "rev-vdW-DF2 search for a saddle and its ends in our DFT code, with the learned potential PET-MAD choosing the steps, 2 runs (88 atoms): 364 to 494 s each on 16 vCPUs (AMD EPYC).", "rev-vdW-DF2 relaxation of a slab in our DFT code (64 atoms): 23 s on 16 vCPUs (AMD EPYC).", "rev-vdW-DF2 single point on a slab in our DFT code, with a search for lower electronic states, 3 runs (64 to 88 atoms): 12 to 366 s each on 16 vCPUs (AMD EPYC, Intel Xeon).", "r²SCAN+rVV10 single point on a slab in our DFT code, with a search for lower electronic states, 2 runs (64 to 88 atoms): 68 to 102 s each on 16 vCPUs (AMD EPYC).", "optB88-vdW single point on a slab in our DFT code, with a search for lower electronic states, 2 runs (64 to 88 atoms): 25 to 42 s each on 16 vCPUs (AMD EPYC).", "RPBE single point on a slab in our DFT code, with a search for lower electronic states, 2 runs (64 to 88 atoms): 17 to 37 s each on 16 vCPUs (AMD EPYC, Intel Xeon).", "searches for saddles and their ends with a learned potential, and not DFT (88 atoms): 23 s on one shared H100.", "rev-vdW-DF2 force constants of an adsorbate by finite differences in our DFT code, 4 runs (88 atoms): 342 to 719 s each on 16 vCPUs (AMD EPYC, Intel Xeon)."]}